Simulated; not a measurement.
{"formula": "CaZn(AsO4)(OH)", "space_group": "P2_12_12_1", "property": "large polarons", "method": {"name": "r²SCAN, by Fröhlich's model and Feynman's solution of it, from the band masses, the Born charges and the vibrations at Γ", "program": "dft", "known_error": "In our tests on six simple semiconductors and halides, the electrons' coupling lay within 20% of the value that follows from measurements in five (listed by Devreese, arXiv:cond-mat/0004497) and was half of it in CuCl (whose measured phonon we took from memory), and holes, edges of d or f bands and compounds of Pb, Bi or Po weren't tested."}, "notes": ["Spin–orbit coupling is left out. Where an edge is made of the levels of As, other than s levels, it can change that carrier's mass severalfold, and the other values change with the mass.", "Masses are in electron masses, at the polar phonons' energy from each band edge, and α is the Fröhlich coupling. The model leaves out short-range forces, which can trap a carrier whatever its α.", "The remaining notes are on the crystal's structure and ground state.", "The gap in r²SCAN is typically 20 to 30% too narrow, by our tests."], "structure": {"cell": {"a": 5.921, "b": 7.495, "c": 9.03}, "sites": [["Ca", "4a", 0.0239, 0.1308, 0.1718], ["Zn", "4a", 0.2423, 0.2643, 0.5062], ["H", "4a", 0.0215, -0.0061, 0.4796], ["As", "4a", 0.0172, 0.6239, 0.6766], ["O", "4a", 0.0082, 0.1078, 0.4271], ["O", "4a", 0.0108, 0.948, 0.9425], ["O", "4a", 0.0915, 0.7929, 0.5622], ["O", "4a", 0.2309, 0.1519, 0.7324], ["O", "4a", 0.2433, 0.6035, 0.791]], "relaxed_in": "r²SCAN", "starting_structure": "a measured one from the Crystallography Open Database"}, "values": {"electron_frohlich_coupling": 2.28, "electron_polaron_binding_meV": 130, "electron_polaron_mass_m_e": 0.68, "hole_frohlich_coupling": 7.1, "hole_polaron_binding_meV": null, "hole_polaron_mass_m_e": null, "mean_longitudinal_polar_phonon_meV": 55}, "ground_state": {"method": "r²SCAN", "program": "dft", "energy_above_hull_meV_per_atom": 0, "magnetic_order": "none"}, "notes_on_the_results": {"notes": ["ε∞ is 3.25 and ε₀ is 10.7, and 1/ε∞ − 1/ε₀, as a mean over directions, is 0.214. The longitudinal polar modes that screen most lie between 29 and 106 meV. One mean stands for them only roughly.", "Electrons, at Γ: the conductivity mass is 0.43, and α uses ⟨√m⟩² = 0.42. Summed over the polar modes, α is 2.28, and with a mean phonon of 55 meV the length √(ħ/2mω) is 12.7 Å. The polaron is bound by 130 meV, and its mass is 0.68.", "Holes, at Γ: the conductivity mass is 2.9, and α uses ⟨√m⟩² = 4.1. Summed over the polar modes, α is 7.10, and with a mean phonon of 55 meV the length √(ħ/2mω) is 4.1 Å. The polaron is bound by 458 meV, and its mass is 100. With the band's anisotropy, the coupling adds to the polaron's mass, to first order, as α = 10.92 would in a round band. By direction and band, the masses run from about 0.94 to 15 or more, so one mass stands for them only roughly. The polaron's binding and mass count as no value, since so strongly coupled a carrier may well trap itself and hop, which a large polaron's model doesn't describe. Many carriers would lie further from the edge than the band was followed, so the conductivity mass and the polaron's mass are rough.", "Each band within 0.12 eV of an edge is calculated out to 0.4 Å⁻¹ from it, and interpolated smoothly between the calculated directions. The conductivity mass is from the carriers' mean squared speed in those bands, by Boltzmann's weights. Their kT is set to two fifths of the phonons' energy, so that a parabolic band's current would be carried at that energy.", "For the coupling and the range of masses, a band is taken as a parabola in each direction, which understates α and the polaron's mass where it flattens further out. Where it doesn't reach the phonons' energy, the parabola is fitted where it comes nearest to that, and is rough. In the coupling, a split-off band counts by its Boltzmann factor at 300 K, or is left out if it's over 0.04 eV away and flat in some direction. A polaron's mass is the conductivity mass times the factor that Feynman's whole solution gives for the ellipsoid that best fits its band."]}, "run_times": {"this_property": ["r²SCAN DFPT Γ-point phonons, permittivity and Born charges with their ground state (36 atoms, 24 k-points, further k-points of its own for the field's response): 1.9 min on 16 vCPUs (AMD EPYC).", "r²SCAN single point with band energies, 2 runs (36 atoms, 24 k-points): 8 s (bands at 10 k-points) and 28 s (bands at 56 k-points) on 16 vCPUs (AMD EPYC).", "r²SCAN single point with band energies, 2 runs (36 atoms, 24 k-points): 16 s (bands at 4 k-points) and 37 s (bands at 7 k-points) on 4 vCPUs.", "Together these used 43 vCPU-minutes."]}}